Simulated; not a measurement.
{"formula": "BrCl", "space_group": "Cmcm", "property": "Bader charges", "method": {"name": "r²SCAN+rVV10, with Bader's analysis of the density", "program": "our DFT code", "known_error": "In our tests on over 100 crystals, our DFT code's and VASP's mean charges of an element differed by 0.01 e in the median, and by about 0.3 e at most, in perchlorates, where our DFT code's match a calculation with all the electrons."}, "notes": ["A Bader charge is not an oxidation state: in a salt it's usually smaller, and in an alloy it also counts how the atoms share the space.", "Our own script averages the atoms' charges, and gives any maximum of the density on a bond between two like atoms of a non-metal or metalloid to those atoms.", "The remaining notes are on the crystal's structure and ground state.", "The gap of a halide in r²SCAN+rVV10 is typically 25 to 35% too narrow, by our tests."], "structure": {"cell": {"a": 6.391, "b": 4.568, "c": 7.703}, "sites": [["Br", "4a", 0, 0, 0], ["Cl", "4c", 0, 0.3131, 0.25]], "relaxed_in": "r²SCAN+rVV10", "starting_structure": "a calculated one from the Materials Project"}, "values": {"mean_charges_e": {"Br": 0.19, "Cl": -0.19}, "mean_basin_volumes_Å3": {"Br": 29.9, "Cl": 26.3}}, "ground_state": {"method": "r²SCAN+rVV10", "program": "our DFT code", "energy_above_hull_meV_per_atom": 0, "magnetic_order": "none"}, "notes_on_the_results": {"notes": ["The remaining notes are on the crystal's structure and ground state.", "The crystal's relaxation began in space group Cmc2_1 with 4 atoms in the primitive cell, and ended within 0.03 Å of the higher symmetry of space group Cmcm."]}, "run_times": {"this_property": ["Our DFT code, r²SCAN+rVV10 single point with Bader charges (4 atoms, 336 k-points): 7 s on 4 vCPUs (AMD EPYC)."]}}